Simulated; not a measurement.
{"formula": "Bi2NiF8", "space_group": "C2/m", "property": "relaxed structure and formation energy", "method": {"name": "r²SCAN+U+rVV10 (U = 2.4 eV on Ni)", "program": "dft", "known_error": "On oxides and halides with a U in our tests, it missed measured formation enthalpies by 0.03 eV per atom and volumes by 2% on average; but in 131 F-rich crystals, r²SCAN+rVV10, mostly without a U, made every volume smaller than the measured one, by 6% on average. Its competing phases and elements may have used any of our builds. Put on one zero, their energies agreed within 0.13 meV per atom in nine of ten, but about one magnetic run in fifty ended in another state."}, "notes": ["A learned potential took the relaxation's first steps, and DFT finished it. No distortion of lower symmetry was looked for, except any that an order of spins or orbitals brings, so the crystal may be unstable against one.", "The values with spin–orbit coupling rest on a further run, with no atom moved and the spins started along c. All the others leave it out. In our tests on four compounds of Pb, formation energies lay 0.12 eV per atom below measured enthalpies on average without the coupling, and 0.03 below with it.", "The hull is built from a list of measured and predicted phases of these elements, in the same method. Most of those were relaxed by a learned potential and then loosely by DFT, which in a few left the potential's cell as it was.", "The energies of the metals with a U, and of O₂, F₂ and Cl₂, each have a shift that is fitted to measured formation enthalpies.", "In our tests on fluorides of Cr and Co, the method favoured the metal's higher valence by about 0.2 eV per metal atom, which bears on the energy above the hull.", "A label such as F1 counts that element's sites, in the structure's order.", "The formation energy is relative to rhombohedral Bi, Ni's fitted energy and F₂'s fitted energy.", "Our list of phases has no other structure of this formula, so none was compared.", "Its gap is called direct or indirect in the zone of the magnetic cell, which is twice as large as the crystal's primitive cell and folds its bands.", "In our tests on five chlorides and bromides, the gap in r²SCAN with a U was up to 1.5 eV too narrow. We have tested no fluoride, whose gap may be several eV too narrow.", "With spin–orbit coupling a gap in r²SCAN+U+rVV10 is usually too narrow, so it needn't be nearer the real one than the gap without.", "r²SCAN+U+rVV10 can choose the wrong magnetic order, or give one to a crystal that really has none."], "structure": {"cell": {"a": 13.576, "b": 3.599, "c": 5.748, "beta": 80.25}, "sites": [["Bi", "4i", 0.3343, 0, 0.6919], ["Ni", "2a", 0, 0, 0], ["F", "4i", 0.0954, 0, 0.4974], ["F", "4i", 0.145, 0, 0.0153], ["F", "4i", 0.2865, 0, 0.3305], ["F", "4i", 0.4925, 0, 0.7924]], "relaxed_in": "r²SCAN+U+rVV10 (U = 2.4 eV on Ni)", "before_relaxation": {"source": "a calculated one from the Alexandria database", "space_group": "C2/m", "cell": {"a": 15.794, "b": 3.53, "c": 5.856, "beta": 90.45}, "sites": [["Bi", "4i", 0.3452, 0, 0.6707], ["Ni", "2a", 0, 0, 0], ["F", "4i", 0.1019, 0, 0.5226], ["F", "4i", 0.1248, 0, 0.0451], ["F", "4i", 0.2646, 0, 0.3255], ["F", "4i", 0.4877, 0, 0.7892]]}}, "values": {"formation_energy_eV_per_atom": -2.439, "energy_above_hull_meV_per_atom": 113, "band_gap_eV": 4.31, "gap_is_direct": false, "least_direct_gap_eV": 4.39, "density_g_per_cm3": 7.54, "volume_Å3_per_atom": 12.58, "magnetic_order": "antiferromagnetic", "kind_of_order_is_decided_in_this_method": true, "net_moment_μB_per_formula_unit": 0.0, "formation_energy_with_spin_orbit_eV_per_atom": -2.331, "band_gap_with_spin_orbit_eV": 4.02, "dimensions_of_bonding": 2, "is_polar": false, "nearest_neighbours_Å": {"Ni–F": 1.99, "Bi–F": 2.23}, "neighbours": {"Bi": "9 F (8 at 2.23 to 2.51 and 1 at 2.91 Å) [1 more F at 3.33 Å]", "Ni": "6 F (2 at 1.99 and 4 at 2.17 Å)", "F1": "2 Bi at 2.23 Å (107° apart)", "F2": "1 Ni at 1.99 Å and 3 Bi (2 at 2.51 and 1 at 2.91 Å)", "F3": "3 Bi (1 at 2.28 and 2 at 2.45 Å)", "F4": "2 Ni at 2.17 Å and 1 Bi at 2.32 Å"}, "shortest_distances_of_other_pairs_Å": {"Bi–Ni": 3.58, "Bi–Bi": 3.6, "Ni–Ni": 3.6}, "lowest_mixture_of_other_formulas": [{"formula": "BiF3", "space_group": "Pnma", "share_of_atoms": 0.727, "formation_energy_eV_per_atom": -2.649, "structure_is_from": "the Materials Project"}, {"formula": "NiF2", "space_group": "P4_2/mnm", "share_of_atoms": 0.273, "formation_energy_eV_per_atom": -2.294, "structure_is_from": "the Materials Project"}], "energy_above_that_mixture_meV_per_atom": 113}, "notes_on_the_results": {"notes": ["Through its 9 F, Bi shares faces with 2 Bi, edges with 4 Bi and 2 Ni, and a corner with 1 Ni. Through its 6 F, Ni shares edges with 4 Bi and 2 Ni, and corners with 2 Bi.", "The strongest bonds, judged by their lengths, form layers, and the shortest contact between those is F–F at 2.58 Å.", "Occupations of the d shells' natural orbitals, out of 1 for each spin, with U = 2.4 eV on Ni: Ni, majority 1.00 × 4, 0.99 and minority 1.00 × 3, 0.10, 0.07."]}, "run_times": {"relaxation_and_ground_state": ["The learned potential PET-OMat, first guess at the structure, which DFT may not use (11 atoms): 7 s on 4 vCPUs (AMD EPYC).", "r²SCAN+U+rVV10 single point, 6 runs: from 6 s (11 atoms, 48 k-points, light settings) to 14 s (11 atoms, 60 k-points, spin-polarised) on 4 vCPUs (AMD EPYC), summing to 65 s.", "r²SCAN+U+rVV10 single point, 8 runs (spin-polarised, light settings): from 7 s (22 atoms, 24 k-points) to 18 s (22 atoms, 96 k-points) on 16 vCPUs (AMD EPYC), summing to 76 s.", "r²SCAN+U+rVV10 relaxation, 5 runs (spin-polarised): from 10 s (11 atoms, 80 k-points, 2 steps) to 43 s (22 atoms, 192 k-points, 3 steps) on 16 vCPUs (AMD EPYC), summing to 1.7 min.", "r²SCAN+U+rVV10 single point with band energies, 4 runs (22 atoms, spin-polarised): from 11 s (24 k-points, bands at 14 k-points) to 65 s (192 k-points, bands at 150 k-points) on 16 vCPUs (AMD EPYC), summing to 2.7 min.", "r²SCAN+U+rVV10+SOC single point with band energies, 2 runs (22 atoms, 24 k-points): 36 s (bands at 14 k-points) and 48 s (with a search for the band edges over many further k-points) on 16 vCPUs (AMD EPYC).", "Together these used 2.0 vCPU-hours."]}}